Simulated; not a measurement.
{"formula": "Pb2NiPuO8", "space_group": "Cmmm", "property": "magnetic ordering temperature, exchange couplings and magnons", "method": {"name": "r²SCAN+U (U = 2.4 eV on Ni and 1 eV on Pu) fit to collinear orders' energies, with a classical Monte Carlo", "program": "The DFT code and UppASD 6.0.2", "known_error": "On oxides and fluorides with a U it was mostly too low, and came within a quarter of the measured ordering temperature for 7 of 9 in our first test but only 1 of 11 in a second, where it gave 0.1 to 2 times the measured one, and it was far too high for a ferromagnetic iodide."}, "notes": ["These values belong to the calculated collinear order, which may well not be the real one, and another order would have others.", "The couplings are from the energies of collinear orders, with the relaxed crystal held. 20 runs were made, in cells of up to 24 atoms. The k-meshes have 30 to 64 points.", "The Curie–Weiss temperature is much rougher than an ordering temperature, and can have the wrong sign where couplings compete.", "With the same couplings, quantum spins S would have mean-field and Curie–Weiss temperatures (S + 1)/S times as large as these classical ones.", "With a U the couplings and magnons may still be too strong. Classical spins order too low, which can hide that in the temperature.", "The remaining notes are on the crystal's structure and ground state.", "In our tests on oxides, the gap in r²SCAN with a U missed measured ones by 0.5 eV on average, and was about as often too wide as too narrow.", "r²SCAN+U can choose the wrong magnetic order, or give one to a crystal that really has none."], "caution": "Some of these results are doubtful; see the notes after them.", "structure": {"cell": {"a": 7.084, "b": 7.116, "c": 6.416}, "sites": [["Pb", "4k", 0, 0, 0.242], ["Ni", "2b", 0.5, 0, 0], ["Pu", "2c", 0.5, 0, 0.5], ["O", "4g", 0.2049, 0, 0], ["O", "4h", 0.1926, 0, 0.5], ["O", "8n", 0, 0.3166, 0.261]], "relaxed_in": "r²SCAN+U (U = 2.4 eV on Ni and 1 eV on Pu)", "starting_structure": "a calculated one from the Alexandria database"}, "values": {"neel_temperature_K": null}, "ground_state": {"method": "r²SCAN+U", "program": "dft", "energy_above_hull_meV_per_atom": 111, "magnetic_order": "antiferromagnetic"}, "notes_on_the_results": {"notes": ["Because of the f moments of Pu, none of the figures below is given as a value.", "They are fitted to E = −Σ J e·e over pairs of unit vectors, so a positive J favours parallel spins. There are 7 couplings, out to 7.1 Å, which take in those of longer bonds. Of the couplings, 2 are too small to tell from none, and taken as none. The fit has no separate term for one bond within that reach, at 7.08 Å, so its coupling is either missing or taken in by others. The fit misses the energies by 0.18 meV per spin, where those energies span 13 meV per spin. So large a misfit could hide weak couplings that matter, so the results are rough. The spins are Ni 2.0 and Pu 2.0 μB, by the orders' net moments. Spin–orbit coupling is left out, and the functional describes the f moments of Pu badly, so what follows may be far from the truth.", "The chief couplings in meV, each with the first atom's number of such neighbours and how their spins lie: Ni–Pu −3.33 (2 at 3.21 Å, opposed), +0.30 (8 at 5.96 Å, half opposed); Pu–Pu −0.42 (4 at 5.02 Å, half opposed), +0.48 (2 at 6.42 Å, parallel); Ni–Ni −5.80 (2 at 7.08 Å, opposed).", "All of one atom's couplings add up to: Ni +18.2, Pu +7.62 meV. In such a sum each counts as positive where it favours this order. In the model, parallel spins lie 12 meV per spin above this order, with the structure held.", "Cooled in UppASD, the model ends in a spiral or canted state, 0.11 meV per spin below this order. That gain is 1.7% of the cooled state's energy. In that state the Ni–Pu pairs at 5.96 Å that are opposed in this order have a mean cosine of +0.14, and the Ni–Pu pairs at 5.96 Å that are parallel in this order have a mean cosine of +0.17. The gain is under twice what the fit misses its own energies by, so it doesn't show which state is really lower.", "In a classical Monte Carlo (UppASD) the cooled state orders at 23 K, against 57 K in mean field. That state isn't the collinear order that was calculated. The Curie–Weiss temperature is −40 K for these classical spins.", "The remaining notes are on the crystal's structure and ground state.", "The crystal's relaxation began in space group C2/m with 12 atoms in the primitive cell, and ended within 0.03 Å of the higher symmetry of space group Cmmm.", "The ground state's moments on plutonium are the spins alone, without the orbital moments that spin–orbit coupling brings. The real moments on plutonium, and their order, may be quite different, or they may vanish."]}, "run_times": {"this_property": ["r²SCAN+U single point, 12 runs (24 atoms, spin-polarised): from 14 s to 45 s (both of those: 30 k-points) on 16 vCPUs, summing to 6.9 min.", "r²SCAN+U single point, 8 runs (spin-polarised): from 61 s (12 atoms, 64 k-points) to 2.8 min (24 atoms, 32 k-points) on 4 vCPUs (Intel Xeon), summing to 16 min.", "UppASD, classical Heisenberg Monte Carlo temperature scan with the model's ground state (4 spins and 28 couplings per cell, supercells of some thousands of spins): 57 s on 16 vCPUs (AMD EPYC).", "Together these used 3.2 vCPU-hours."]}}